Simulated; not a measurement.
{"formula": "Pd3Ag2As2", "space_group": "C2/m", "property": "orbital make-up of the electronic states", "method": {"name": "r²SCAN, with Löwdin's projections of the states", "program": "our DFT code", "known_error": "In our tests on 61 crystals, our DFT code and VASP agreed within 0.05 eV on a centre and 1 point on a share nine times in ten, but another choice of orbitals often changes a share by 10 to 60% of itself, and typically moves a centre by 0.1 eV, or by 0.3 for an early metal's d and 0.7 for a metal's p."}, "notes": ["Our DFT code projects the states on free atoms' orbitals, made orthogonal by Löwdin's method, and our own script averages over energy, so counts and shares are approximate.", "A shell's centre is the mean energy of the middle 80% of its filled states, over all its element's atoms, and its marks are the means around their 10% and 90% points. Its count includes its share of the bonds, so a formally empty shell has one too.", "Energies are from the Fermi level, and states are counted down to −12 eV, or −17 for As 4s and As 4p. A shell may have gaps between its marks, so its centre is a mean and needn't be a level. Weight in a distant band can pull a mark far out, and the centre too.", "Densities of states are of both spins, and are converged to about 5%, except beside narrow peaks and in dips. Those at the Fermi level are averaged over about 0.1 eV, so beside a steep edge they take in its tail.", "The rest of the states lies in shells that aren't named, such as most elements' outer s, or in no orbital, as between the atoms. Most metals' empty p shells aren't projected on, so their neighbours' counts and shares take in part of that weight."], "structure": {"cell": {"a": 11.727, "b": 3.169, "c": 7.022, "beta": 114.47}, "sites": [["Pd", "2a", 0, 0, 0], ["Pd", "4i", 0.1349, 0, 0.4421], ["Ag", "4i", 0.4129, 0, 0.2643], ["As", "4i", 0.3165, 0, 0.7965]], "relaxed_in": "r²SCAN", "starting_structure": "a calculated one from the Alexandria database"}, "values": {"filled_shells": {"Pd 4d": {"electrons_per_atom": 9.3, "centre_eV": -3.25, "lower_mark_eV": -5.4, "upper_mark_eV": -1.5}, "Ag 4d": {"electrons_per_atom": 9.8, "centre_eV": -4.45, "lower_mark_eV": -5.5, "upper_mark_eV": -2.8}, "As 4s": {"electrons_per_atom": 1.7, "centre_eV": -11.32, "lower_mark_eV": -12.9, "upper_mark_eV": -3.2}, "As 4p": {"electrons_per_atom": 3.5, "centre_eV": -4.13, "lower_mark_eV": -6.5, "upper_mark_eV": -0.7}}, "states_at_the_fermi_level_per_eV_per_atom": 0.31, "mean_states_per_eV_per_atom_in_ranges_from_the_fermi_level": {"−1.5 to 0 eV": 0.46, "−0.3 to 0 eV": 0.34, "0 to 0.3 eV": 0.33, "0 to 1.5 eV": 0.35}, "shares_at_the_fermi_level_percent": {"As 4p": 42, "Pd 4d": 31, "Ag 4d": 4, "As 4s": 4, "the rest": 19}, "states_at_the_fermi_level_per_eV_per_atom_of_its_element": {"Pd 4d": 0.22, "Ag 4d": 0.046, "As 4s": 0.045, "As 4p": 0.45}}, "ground_state": {"method": "r²SCAN", "program": "our DFT code", "energy_above_hull_meV_per_atom": 66, "magnetic_order": "none"}, "notes_on_the_results": {"notes": ["Within 1.5 eV of the Fermi level the density of states, per eV and atom and averaged over about 0.1 eV, is highest (0.80) at the lower end of that range. Within 1.5 eV of the Fermi level it is lowest (0.29) at +0.05 eV."]}, "run_times": {"this_property": ["Our DFT code, r²SCAN single point with density of states (7 atoms, 864 k-points, 5,324-point k-mesh for the density of states): 49 s on 16 vCPUs (AMD EPYC)."]}}